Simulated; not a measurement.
{"formula": "Zn2InGa5", "space_group": "Immm", "property": "orbital make-up of the electronic states", "method": {"name": "r²SCAN, with Löwdin's projections of the states", "program": "our DFT code", "known_error": "In our tests on 61 crystals, our DFT code and VASP agreed within 0.05 eV on a centre and 1 point on a share nine times in ten, but another choice of orbitals often changes a share by 10 to 60% of itself, and typically moves a centre by 0.1 eV, or by 0.3 for an early metal's d and 0.7 for a metal's p."}, "notes": ["Our DFT code projects the states on free atoms' orbitals, made orthogonal by Löwdin's method, and our own script averages over energy, so counts and shares are approximate.", "A shell's centre is the mean energy of the middle 80% of its filled states, over all its element's atoms, and its marks are the means around their 10% and 90% points. Its count includes its share of the bonds, so a formally empty shell has one too.", "In our tests against measurement (in arXiv:1505.05245 and arXiv:2007.11150), r²SCAN put the d states of Zn and Cd 1.6 to 3.2 eV too high.", "Energies are from the Fermi level, and states are counted down to −17 eV. A shell may have gaps between its marks, so its centre is a mean and needn't be a level. Weight in a distant band can pull a mark far out, and the centre too.", "Densities of states are of both spins, and are converged to about 5%, except beside narrow peaks and in dips. Those at the Fermi level are averaged over about 0.1 eV, so beside a steep edge they take in its tail.", "The rest of the states lies in shells that aren't named, such as most elements' outer s, or in no orbital, as between the atoms. Most metals' empty p shells aren't projected on, so their neighbours' counts and shares take in part of that weight.", "These states are calculated without spin–orbit coupling, which would split In 5p."], "structure": {"cell": {"a": 3.94, "b": 7.558, "c": 9.947}, "sites": [["Zn", "4i", 0, 0, 0.2325], ["In", "2b", 0, 0.5, 0.5], ["Ga", "2c", 0.5, 0.5, 0], ["Ga", "8l", 0, 0.3097, 0.1371]], "relaxed_in": "r²SCAN", "starting_structure": "a calculated one from the Alexandria database"}, "values": {"filled_shells": {"Zn 3d": {"electrons_per_atom": 9.9, "centre_eV": -7.97, "lower_mark_eV": -8.2, "upper_mark_eV": -7.6}, "In 5s": {"electrons_per_atom": 1.5, "centre_eV": -4.2, "lower_mark_eV": -7.9, "upper_mark_eV": -1.1}, "In 5p": {"electrons_per_atom": 1.6, "centre_eV": -3.81, "lower_mark_eV": -8.9, "upper_mark_eV": -0.5}, "Ga 4s": {"electrons_per_atom": 1.3, "centre_eV": -5.9, "lower_mark_eV": -10.3, "upper_mark_eV": -1.4}, "Ga 4p": {"electrons_per_atom": 2.2, "centre_eV": -4.18, "lower_mark_eV": -9.1, "upper_mark_eV": -0.8}}, "states_at_the_fermi_level_per_eV_per_atom": 0.33, "mean_states_per_eV_per_atom_in_ranges_from_the_fermi_level": {"−1.5 to 0 eV": 0.32, "−0.3 to 0 eV": 0.34, "0 to 0.3 eV": 0.34, "0 to 1.5 eV": 0.37}, "shares_at_the_fermi_level_percent": {"Ga 4p": 47, "Ga 4s": 22, "In 5p": 14, "In 5s": 4, "Zn 3d": 1, "the rest": 11}, "states_at_the_fermi_level_per_eV_per_atom_of_its_element": {"Zn 3d": 0.014, "In 5s": 0.12, "In 5p": 0.37, "Ga 4s": 0.12, "Ga 4p": 0.25}}, "ground_state": {"method": "r²SCAN", "program": "our DFT code", "energy_above_hull_meV_per_atom": 83, "magnetic_order": "none"}, "notes_on_the_results": {"notes": ["Within 1.5 eV of the Fermi level the density of states, per eV and atom and averaged over about 0.1 eV, is highest (0.40) at +0.65 eV. Within 1.5 eV of the Fermi level it is lowest (0.27) at −0.75 eV."]}, "run_times": {"this_property": ["Our DFT code, r²SCAN single point with density of states (8 atoms, 10×10×10 k-mesh, 19×19×19 k-mesh for the density of states): 51 s on 16 vCPUs (AMD EPYC)."]}}